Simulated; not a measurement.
{"formula": "SrCa2YPt", "space_group": "P4/mmm", "property": "Bader charges", "method": {"name": "r²SCAN, with Bader's analysis of the density", "program": "our DFT code", "known_error": "In our tests on over 100 crystals, our DFT code's and VASP's mean charges of an element differed by 0.01 e in the median, and by about 0.3 e at most, in perchlorates, where our DFT code's match a calculation with all the electrons."}, "notes": ["A Bader charge is not an oxidation state: in a salt it's usually smaller, and in an alloy it also counts how the atoms share the space.", "Our own script averages the atoms' charges, and gives any maximum of the density on a bond between two like atoms of a non-metal or metalloid to those atoms.", "Electrons between the atoms, as in an electride, count as an atom's unless the density has a maximum there.", "The values leave out spin–orbit coupling."], "values": {"mean_charges_e": {"Sr": 0.77, "Ca": 1.2, "Y": 0.24, "Pt": -3.41}, "mean_basin_volumes_Å3": {"Sr": 35.3, "Ca": 19.6, "Y": 44.9, "Pt": 62.3}}, "structure": {"cell": {"a": 5.762, "c": 5.467}, "sites": [["Sr", "1a", 0, 0, 0], ["Ca", "2e", 0, 0.5, 0.5], ["Y", "1c", 0.5, 0.5, 0], ["Pt", "1d", 0.5, 0.5, 0.5]], "relaxed_in": "r²SCAN", "starting_structure": "a calculated one from the Alexandria database"}, "ground_state": {"method": "r²SCAN", "program": "our DFT code", "energy_above_hull_meV_per_atom": 84, "magnetic_order": "none"}, "run_times": {"this_property": ["Our DFT code, r²SCAN single point with Bader charges (5 atoms, 490 k-points): 10 s on 4 vCPUs (AMD EPYC)."]}}